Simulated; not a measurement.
{"formula": "HfZr3Ag2", "space_group": "P4mm", "property": "relaxed structure and formation energy", "method": {"name": "r²SCAN", "program": "dft", "known_error": "On alloys and other crystals with few anions or none in our tests, it missed measured formation enthalpies by 0.05 eV per atom and volumes by 1.5% on average. Its competing phases and elements may have used one too. Put on one zero, their energies agreed within 0.13 meV per atom in nine of ten, but about one magnetic run in fifty ended in another state."}, "notes": ["A learned potential took the relaxation's first steps, and DFT finished it. No distortion of lower symmetry was looked for, except any that an order of spins or orbitals brings, so the crystal may be unstable against one.", "The values with spin–orbit coupling rest on a further run, with no atom moved. All the others leave it out.", "The hull is built from a list of measured and predicted phases of these elements, in the same method. Most of those were relaxed by a learned potential and then loosely by DFT, which in a few left the potential's cell as it was.", "In our tests the cohesive energies of 22 transition metals missed by 0.4 eV per atom on average, and a compound carries its elements' errors in proportion.", "The states at the Fermi level are averaged over about 0.1 eV.", "A label such as Zr1 counts that element's sites, in the structure's order.", "The formation energy is relative to hcp Hf, ω-Zr (lower in r²SCAN than its usual form) and fcc Ag.", "Our list of phases has no other structure of this formula, so none was compared."], "values": {"formation_energy_eV_per_atom": -0.1, "energy_above_hull_meV_per_atom": 0, "cohesive_energy_eV_per_atom": 4.96, "band_gap_eV": 0.0, "states_at_fermi_level_per_eV_per_atom": 0.47, "unenhanced_sommerfeld_coefficient_mJ_per_K2_per_mol_of_atoms": 1.11, "density_g_per_cm3": 8.76, "volume_Å3_per_atom": 21.1, "magnetic_order": "none", "formation_energy_with_spin_orbit_eV_per_atom": -0.102, "band_gap_with_spin_orbit_eV": 0.0, "states_at_fermi_level_with_spin_orbit_per_eV_per_atom": 0.47, "dimensions_of_bonding": 3, "is_polar": true, "nearest_neighbours_Å": {"Hf–Ag": 2.97, "Zr–Ag": 3.02}, "neighbours": {"Hf": "4 Ag at 2.97 Å, 4 Zr at 3.08 Å and 4 Hf at 3.25 Å [cuboctahedron]", "Zr1": "4 Ag at 3.05 Å and 8 Zr (4 at 3.12 and 4 at 3.25 Å) [cuboctahedron]", "Zr2": "4 Ag at 3.02 Å and 8 Zr (4 at 3.12 and 4 at 3.25 Å) [cuboctahedron]", "Zr3": "4 Ag at 3.03 Å, 4 Hf at 3.08 Å and 4 Zr at 3.25 Å [cuboctahedron]", "Ag1": "8 Zr (4 at 3.02 and 4 at 3.03 Å) and 4 Ag at 3.25 Å [cuboctahedron]", "Ag2": "4 Hf at 2.97 Å, 4 Zr at 3.05 Å and 4 Ag at 3.25 Å [cuboctahedron]"}, "lowest_mixture_of_other_formulas": [{"formula": "Zr2Ag", "space_group": "I4/mmm", "share_of_atoms": 0.5, "formation_energy_eV_per_atom": -0.097, "structure_is_from": "the Materials Project"}, {"formula": "HfZrAg", "space_group": "I4mm", "share_of_atoms": 0.5, "formation_energy_eV_per_atom": -0.103, "structure_is_from": "OQMD"}], "energy_above_that_mixture_meV_per_atom": 0}, "structure": {"cell": {"a": 3.251, "c": 11.978}, "sites": [["Hf", "1a", 0, 0, 0], ["Zr", "1a", 0, 0, 0.3237], ["Zr", "1b", 0.5, 0.5, 0.4997], ["Zr", "1b", 0.5, 0.5, 0.8285], ["Ag", "1a", 0, 0, 0.6635], ["Ag", "1b", 0.5, 0.5, 0.1566]], "relaxed_in": "r²SCAN", "before_relaxation": {"source": "a guess, made by putting other elements into another crystal's structure, and relaxing or resizing it with learned potentials", "space_group": "P4mm", "cell": {"a": 3.293, "c": 11.708}, "sites": [["Hf", "1a", 0, 0, 0], ["Zr", "1a", 0, 0, 0.3219], ["Zr", "1b", 0.5, 0.5, 0.4995], ["Zr", "1b", 0.5, 0.5, 0.8266], ["Ag", "1a", 0, 0, 0.66], ["Ag", "1b", 0.5, 0.5, 0.1544]]}}, "notes_on_the_results": {"notes": ["The relaxed crystal is itself among the listed phases, one built by analogy with a form of HfZr₃Cu₂.", "No lower state came from starting with parallel spins."]}, "run_times": {"relaxation_and_ground_state": ["The learned potential PET-MAD, first guess at the structure, which DFT may not use (6 atoms): 9 s on 4 vCPUs (AMD EPYC).", "r²SCAN single point, 5 runs (6 atoms): from 13 s (256 k-points, light settings) to 24 s (726 k-points) on 4 vCPUs (AMD EPYC), summing to 89 s.", "r²SCAN relaxation (6 atoms, 288 k-points, 5 steps): 27 s on 4 vCPUs (AMD EPYC).", "r²SCAN single point with band energies (6 atoms, 392 k-points, bands at 164 k-points): 33 s on 4 vCPUs (AMD EPYC).", "r²SCAN single point with density of states (6 atoms, 243 k-points, 1,944-point k-mesh for the density of states): 19 s on 4 vCPUs (AMD EPYC).", "r²SCAN+SOC single point with density of states (6 atoms, 243 k-points, 1,944-point k-mesh for the density of states): 29 s on 16 vCPUs (AMD EPYC).", "Together these used 20 vCPU-minutes."]}}